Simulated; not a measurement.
{"formula": "HfPt2Zn3", "space_group": "P6/mmm", "property": "orbital make-up of the electronic states", "method": {"name": "r²SCAN, with Löwdin's projections of the states", "program": "our DFT code", "known_error": "In our tests on 61 crystals, our DFT code and VASP agreed within 0.05 eV on a centre and 1 point on a share nine times in ten, but another choice of orbitals often changes a share by 10 to 60% of itself, and typically moves a centre by 0.1 eV, or by 0.3 for an early metal's d and 0.7 for a metal's p."}, "notes": ["Our DFT code projects the states on free atoms' orbitals, made orthogonal by Löwdin's method, and our own script averages over energy, so counts and shares are approximate.", "A shell's centre is the mean energy of the middle 80% of its filled states, over all its element's atoms, and its marks are the means around their 10% and 90% points. Its count includes its share of the bonds, so a formally empty shell has one too.", "In our tests against measurement (in arXiv:1505.05245 and arXiv:2007.11150), r²SCAN put the d states of Zn and Cd 1.6 to 3.2 eV too high.", "Energies are from the Fermi level, and states are counted down to −12 eV, or −17 for Hf 5d and Zn 3d. A shell may have gaps between its marks, so its centre is a mean and needn't be a level. Weight in a distant band can pull a mark far out, and the centre too.", "Densities of states are of both spins, and are converged to about 5%, except beside narrow peaks and in dips. Those at the Fermi level are averaged over about 0.1 eV, so beside a steep edge they take in its tail.", "These states are calculated without spin–orbit coupling, which would split Hf 5d and Pt 5d."], "caution": "Some of these results are doubtful; see the notes after them.", "values": {"filled_shells": {"Hf 5d": {"electrons_per_atom": 3.1, "centre_eV": -2.43, "lower_mark_eV": -6.3, "upper_mark_eV": -0.3}, "Pt 5d": {"electrons_per_atom": 9.1, "centre_eV": -3.73, "lower_mark_eV": -6.0, "upper_mark_eV": -1.8}, "Zn 3d": {"electrons_per_atom": 10.0, "centre_eV": -7.6, "lower_mark_eV": -8.3, "upper_mark_eV": -6.7}}, "states_at_the_fermi_level_per_eV_per_atom": 0.56, "mean_states_per_eV_per_atom_in_ranges_from_the_fermi_level": {"−1.5 to 0 eV": 0.44, "−0.3 to 0 eV": 0.47, "0 to 0.3 eV": 0.38, "0 to 1.5 eV": 0.29}, "shares_at_the_fermi_level_percent": {"Hf 5d": 38, "Pt 5d": 13, "Zn 3d": 1, "the rest": 47}, "states_at_the_fermi_level_per_eV_per_atom_of_its_element": {"Hf 5d": 1.3, "Pt 5d": 0.22, "Zn 3d": 0.017}}, "structure": {"cell": {"a": 5.037, "c": 4.328}, "sites": [["Hf", "1a", 0, 0, 0], ["Pt", "2c", "1/3", "2/3", 0], ["Zn", "3g", 0.5, 0, 0.5]], "relaxed_in": "r²SCAN", "starting_structure": "a calculated one from the Alexandria database"}, "ground_state": {"method": "r²SCAN", "program": "our DFT code", "energy_above_hull_meV_per_atom": 69, "magnetic_order": "none"}, "notes_on_the_results": {"notes": ["Within 1.5 eV of the Fermi level the density of states, per eV and atom and averaged over about 0.1 eV, is highest (0.79) at the lower end of that range. Within 1.5 eV of the Fermi level it is lowest (0.16) at +0.45 eV.", "The rest of the states lies in shells that aren't named, such as most elements' outer s, or in no orbital, as between the atoms. At the Fermi level it is so large that the named shells are a poor description. Most metals' empty p shells aren't projected on, so their neighbours' counts and shares take in part of that weight."]}, "run_times": {"this_property": ["Our DFT code, r²SCAN single point with density of states (6 atoms, 8×8×8 k-mesh, 15×15×15 k-mesh for the density of states): 24 s on 4 vCPUs (AMD EPYC)."]}}